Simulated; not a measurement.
{"property": "core-level binding energies and their shifts (XPS)", "surface": "hydroxylated α-Al₂O₃(0001), with 15.3 bridging OH per nm²", "species": "What this step leaves on the surface.", "step": "Co-reactant's ligand exchange, on hydroxylated α-Al₂O₃(0001), with 15.3 bridging OH per nm²: first AlMe₃ monomer binds at O–H and loses Me as CH₄; then the grafted group loses Me as CH₄ to another O–H; and in this step H₂O replaces the grafted group's Me with OH, releasing CH₄", "equation": "(O)₂AlMe* + H₂O → (O)₂Al(OH)* + CH₄", "notation": "A star marks what is bound to the surface. The atoms before a grafted atom count the surface's hydrogens that its ligands have taken, and it may be bonded to more. Me is methyl.", "molecules": ["AlMe₃, trimethylaluminium (TMA)", "H₂O, water", "CH₄, methane"], "structure_from": "r²SCAN+rVV10 in our DFT code relaxed it, after a search with a learned potential. In that functional the step's energy is -1.56 eV, where a negative one is downhill. That doesn't show that the step occurs, and the product may have lower forms.", "series": ["Core levels after a step on several surfaces: first AlMe₃ monomer binds at X–H and loses Me as CH₄; then the grafted group loses Me as CH₄ to another X–H; and in this step H₂O replaces the grafted group's Me with OH, releasing CH₄, changing the surface", "Core levels after a step on hydroxylated α-Al₂O₃(0001), with 15.3 bridging OH per nm²: first AlL₃ binds at O–H and loses L as HL; then the grafted group loses L as HL to another O–H; and in this step H₂O replaces the grafted group's L with OH, releasing HL, changing the ligand L", "Core levels after a step on hydroxylated α-Al₂O₃(0001), with 15.3 bridging OH per nm²: H₂O replaces one Me of grafted AlMe₃ monomer, changing the number of ligands lost to the surface before"], "slab": "The slab was cut from the bulk crystal, with 4 Al–O₃–Al layers, of which the lowest is held. Each outer Al was replaced by three H. Its back is bare and relaxed. Here its cell has 50 Al, 85 O and 20 H in all, on 1.37 nm², which makes 0.73 of the added species per nm².", "definition": "A binding energy is the energy that takes one electron out of that atom's core shell, with the other electrons relaxed and the nuclei held, as in the main line of an X-ray photoelectron spectrum (XPS). It counts from the clean face's vacuum level, with the substrate's own lines held where they are on the clean face, as spectra are aligned in practice. A measured spectrum counts from the sample's Fermi level, and so lies several eV lower, so it's the distances between the lines here, the substrate's included, that compare with one. A shift is this line less the other, so that a positive one is a higher binding energy. Its initial-state part is the change in the depth of the shell's Kohn–Sham level without a hole, and its final-state part is the rest, which is negative where the hole is better screened. Satellites, multiplets and vibrations are left out.", "method": "Plane-wave PAW DFT in VASP 6.6.1, in r²SCAN, HSE06 and PBEsol, all on that one structure, with a cutoff of 450 eV, real-space projectors, Gaussian smearing of 0.05 eV, the Γ point, and the Coulomb kernel cut off across the vacuum. The PAW files are Al_GW, O and H. Each energy is the difference of two self-consistent total energies, with and without the hole (ΔSCF). The hole is spherical and has no spin, and the rest of the core is frozen. The runs have no spin. The electron leaves the slab. Our own classical correction turns the thin slab, with a hole in every cell, into a thick solid with one hole. It treats the hole as a charge in a layered dielectric (after Komsa and Pasquarello, Phys. Rev. Lett. 110, 095505, 2013), whose permittivity is the slab's own answer to a field in r²SCAN. With a hole the bands' fillings are held, with few or no empty bands, so VASP's warnings of too few bands and of their order are expected. The energy is minimised until a step gains under 3 meV, or for at most 16 steps (twice, if those still gain over 30), in PBEsol from the ground state's orbitals, and then in each other functional from the last one's. That aims at the state which grows out of the ground state, though where the hole pulls an empty level down, electrons can drift into it. Charges are Bader's, from critic2, and count the hole's own. They're only a rough guide to a shift, since a hole makes its atom's basin swell, and the border between two atoms of one element moves easily. So a species' gain of Bader electrons overstates what the hole draws from the slab, most of all where its atom is bonded to the surface. A bond here is a distance within about 0.4 Å of the sum of two covalent radii. For H that is 0.3 Å, so a line's fragment may be named without an H that bridges to the surface.", "scale": "The calculation gives only differences, so each functional is made to match one measured line of each element, which no shift depends on: Al 2p3/2 at 72.7 eV from the Fermi level in aluminium (as given by Preobrajenski et al., 2021), with HSE06 made to match r²SCAN on AlCl3 gas instead; O 1s at 539.9 eV in H2O gas (as given by Ozaki et al., 2016). ", "known_errors": "Our lab check was on OH, water and small molecules on oxides, half of them on TiO₂. r²SCAN missed 14 measured shifts between two lines of one element in one sample by 0.30 eV on average, or 11% of their mean size (HSE06 by 0.31 eV and PBEsol by 0.29 eV), and by 1.1 at most, and had the right sign in 14 of the 14 of 0.2 eV or more. It missed 4 distances between lines of unlike elements by 0.34 eV on average, or 0.16% (HSE06 by 0.26 eV and PBEsol by 0.53 eV), and by 0.5 at most. That met our own marks. It had no case like this one, with such a species on this sort of substrate, so these values' errors may be larger. The scale of Al is set in a metallic crystal, and carries over to other materials less well. On such scales r²SCAN's binding energies of gases were off from measurements by -0.1 to +0.1 eV for Sn, -1.2 to -0.3 eV for Ti, -1.1 to -0.3 eV for Cr, +0.3 to +0.4 eV for Fe and +0.2 to +0.9 eV for Co (at most 0.3%), and no other element was tested. A distance between such a line and another element's has that error too, and shifts between like compounds should be surer. On the molecules by which we chose the PAW files, r²SCAN's shifts differed on average from those of all-electron PySCF, whose whole core relaxes, by 0.15 eV for Al (6%; 6 molecules; 0.09 eV in the final-state part alone) and 0.03 eV for O (2%; 8 molecules; 0.05 eV in the final-state part alone). In tests on a few insulators and semiconductors, a line moved by 0.03 eV on average and 0.16 at most with the holes twice as far apart, at the same coverage (21 holes, in PBEsol); by 0.03 eV on average and 0.10 at most with a thicker slab (9 holes, in PBEsol); by 0.01 eV on average and 0.08 at most with a finer k-mesh (15 holes, in PBEsol); by 0.03 eV on average and 0.13 at most with a cutoff of 600 eV and exact projectors (9 holes, in r²SCAN). Between our thin slabs of one compound, the distance of the substrate's own lines from each other varies by up to about 0.4 eV (0.7 in SrTiO₃). No shift of a surface species from a free molecule was checked against measurements, and such a one also has the error of the face's vacuum level. The lines are for this coverage, and include the field of the species in the other cells. In three PBEsol tests outside metals, a quarter of the coverage moved a line by 0.14 to 0.37 eV, or 14 to 27% of the species' change to the vacuum level. A line also depends on its structure: bonds 0.02 Å shorter moved one molecule's Hf 4f by 0.22 eV.", "substrate": {"about": "Its own lines are of a hole on one atom near the clean slab's middle, which is only 4 Å under its outermost atoms, moved by their initial-state shifts to the mean of that element's atoms there.", "binding_energy_eV": {"Al 2p3/2": {"r²SCAN": 77.52, "HSE06": 77.42, "PBEsol": 77.28}, "O 1s": {"r²SCAN": 534.24, "HSE06": 534.16, "PBEsol": 534.34}}, "standard_deviation_of_those_atoms'_levels_in_r²SCAN_eV": {"Al": 0.13, "O": 0.04}, "electronic_permittivity_in_the_slab's_middle_in_r²SCAN": 3.1, "change_of_the_vacuum_level_from_the_clean_face's_in_r²SCAN_eV": 0.4}, "lines": [{"line": "Al 2p3/2", "atom": "Al1", "which_is": "Al in AlHO, bonded to O, and to 3 O of the surface", "atoms_like_it_with_itself": 1, "bond_lengths_ang": {"O": [1.73], "surface O": [1.72, 1.73, 1.86]}, "height_over_the_clean_face's_outermost_heavy_atom_ang": 0.6, "binding_energy_eV": {"r²SCAN": 77.62, "HSE06": 77.57, "PBEsol": 77.47}, "shifts": [{"from": "the substrate's own line", "eV": {"r²SCAN": 0.1, "HSE06": 0.15, "PBEsol": 0.19}, "initial-state_part_in_r²SCAN_eV": -0.46, "final-state_part_in_r²SCAN_eV": 0.56}, {"from": "free AlMe3's Al bonded to 3 C", "eV": {"r²SCAN": -1.72, "HSE06": -1.74, "PBEsol": -1.84}, "initial-state_part_in_r²SCAN_eV": -1.04, "final-state_part_in_r²SCAN_eV": -0.68}], "in_r²SCAN": {"bader_charge_without_and_with_the_hole_e": [2.48, 2.97], "species'_gain_of_bader_electrons_with_the_hole": 0.38, "correction_for_the_hole's_images_already_included_eV": 2.26}}, {"line": "O 1s", "atom": "O2", "which_is": "O in AlHO, bonded to H and Al", "atoms_like_it_with_itself": 1, "bond_lengths_ang": {"H": [0.95], "Al": [1.73]}, "height_over_the_clean_face's_outermost_heavy_atom_ang": 2.3, "binding_energy_eV": {"r²SCAN": 535.76, "HSE06": 535.71, "PBEsol": 535.78}, "shifts": [{"from": "the substrate's own line", "eV": {"r²SCAN": 1.52, "HSE06": 1.55, "PBEsol": 1.44}, "initial-state_part_in_r²SCAN_eV": 0.25, "final-state_part_in_r²SCAN_eV": 1.27}, {"from": "free H2O's O bonded to 2 H", "eV": {"r²SCAN": -4.14, "HSE06": -4.19, "PBEsol": -4.12}, "initial-state_part_in_r²SCAN_eV": -2.07, "final-state_part_in_r²SCAN_eV": -2.07}], "in_r²SCAN": {"bader_charge_without_and_with_the_hole_e": [-1.46, -0.8], "species'_gain_of_bader_electrons_with_the_hole": 0.13, "correction_for_the_hole's_images_already_included_eV": 2.49}}, {"line": "O 1s", "atom": "O3", "which_is": "surface O bonded to H and 2 Al, and to Al of the species", "atoms_like_it_with_itself": 1, "bond_lengths_ang": {"H": [0.97], "Al": [1.9, 2.12], "species Al": [1.86]}, "height_over_the_clean_face's_outermost_heavy_atom_ang": 0.1, "binding_energy_eV": {"r²SCAN": 537.31, "HSE06": 537.24, "PBEsol": 537.25}, "shifts": [{"from": "the substrate's own line", "eV": {"r²SCAN": 3.07, "HSE06": 3.08, "PBEsol": 2.91}, "initial-state_part_in_r²SCAN_eV": 2.2, "final-state_part_in_r²SCAN_eV": 0.87}], "in_r²SCAN": {"bader_charge_without_and_with_the_hole_e": [-1.5, -0.97], "correction_for_the_hole's_images_already_included_eV": 2.18}}, {"line": "O 1s", "atom": "O4", "which_is": "surface O bonded to 2 Al, and to Al of the species", "atoms_like_it_with_itself": 2, "bond_lengths_ang": {"Al": [1.79, 1.89], "species Al": [1.72]}, "height_over_the_clean_face's_outermost_heavy_atom_ang": 0.0, "binding_energy_eV": {"r²SCAN": 534.2, "HSE06": 534.12, "PBEsol": 534.3}, "shifts": [{"from": "the substrate's own line", "eV": {"r²SCAN": -0.04, "HSE06": -0.03, "PBEsol": -0.04}, "initial-state_part_in_r²SCAN_eV": -0.53, "final-state_part_in_r²SCAN_eV": 0.49}], "in_r²SCAN": {"bader_charge_without_and_with_the_hole_e": [-1.65, -0.93], "range_of_the_like_atoms'_initial-state_shifts_from_this_one_eV": [0.0, 0.09], "correction_for_the_hole's_images_already_included_eV": 2.16}}], "agreement_of_the_functionals": {"shifts_whose_sign_they_agree_on": 5, "shifts_whose_sign_they_disagree_on": 0, "other_shifts_within_0.1_eV_of_zero_in_one_or_more": 1, "their_mean_span": "0.10 eV, or 6% of the shifts' mean size"}, "clean_face's_top_atoms'_binding_energies_in_r²SCAN_eV": ["O bonded to H and 2 Al, 0.0 Å deep: 535.89", "Al bonded to 6 O, 0.9 Å deep: 77.47", "Al bonded to 6 O, 1.2 Å deep: 77.80", "O bonded to 4 Al, 2.2 Å deep: 534.48"], "structure": {"about": "In Å, with z along the outward normal. The atoms with lines are numbered, and the rest of the species and the slab's nearest atoms follow.", "cell_ang": [[12.576, 0.0, 0.0], [-6.288, 10.891, 0.0], [0.0, 0.0, 20.0]], "atoms": ["Al1 0.00 0.00 0.00", "O2 -0.14 0.19 1.71", "O3 -0.32 1.74 -0.58", "O4 1.51 -0.45 -0.68", "H 0.63 0.22 2.28", "H -0.27 2.31 0.20", "O -1.31 -0.91 -0.66", "Al 2.66 0.63 -1.53", "Al 1.78 -1.93 -1.84", "Al -1.86 2.23 -1.58", "Al 0.94 2.75 -1.95", "H 0.87 -2.72 0.21", "O 2.96 -0.79 -2.81", "O 2.25 2.18 -0.67", "O 3.15 -2.49 -0.64", "O 0.66 4.17 -0.66", "O 0.60 -2.92 -0.69", "O -0.68 3.17 -2.78", "O 1.28 1.14 -2.81", "H -2.73 0.91 0.23", "H 1.13 3.89 0.13", "O -1.52 0.78 -2.79", "O 0.20 -1.51 -2.82", "O -2.97 1.11 -0.68", "H 3.86 -1.84 -0.57", "O -2.21 3.74 -0.64", "O 4.21 0.19 -0.71", "H -1.49 4.38 -0.63", "Al -0.94 -2.44 -1.54"]}, "run_times": ["the ground state of a slab in VASP, in PBEsol and then r²SCAN and then HSE06, with its answer to a field (155 atoms): 1,602 s on 16 vCPUs (AMD EPYC).", "a core hole of a slab in VASP, in PBEsol and then r²SCAN and then HSE06, 4 runs (155 atoms): 513 to 853 s each on 16 vCPUs (AMD EPYC)."]}